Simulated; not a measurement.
{"formula": "Ca3Au9Sn2", "space_group": "Immm", "property": "optical response and colour of a metal", "method": {"name": "r²SCAN", "program": "dft", "known_error": "In our tests on 21 metals, its reflectance near 633 nm missed the measured one by 4 percentage points in the median, but by 19 to 28 in copper, TiN and AuAl₂, and in an earlier test by 38 in VN."}, "notes": ["The spectrum is that of independent particles, without local fields or spin–orbit coupling. The free electrons' damping isn't calculated, but taken as 0.1 eV. The transitions between bands are smeared by 0.1 eV, and their lifetimes, which would smooth peaks and dips, are left out.", "A reflectance is a flat surface's at normal incidence, and the colour is that of its mirror reflection in daylight. They and ε are means over polarisations. The film is free-standing and has that mean ε, and the sunlight is AM1.5G. The sphere is far smaller than the wavelength, and a value for a range is a mean over photon energy.", "r²SCAN puts the filled d bands of Au too high, so any transitions from them begin too low, in a true metal by some tenths of an eV.", "The lowest plasmon is taken as the first energy at which ε₁ rises through zero with an ε₂ under 2, or under 5 if that zero is sharp. The strongest peak of energy loss can lie far higher. Over 8 eV ε₁ often grazes zero, so the plasmon can be many eV wide, and another zero could have counted. Its energy hasn't been tested against measurement."], "values": {"unscreened_plasma_energy_of_free_electrons_eV": 4.3, "least_unscreened_plasma_energy_over_polarisations_eV": 3.74, "polarisation_of_plasmon_and_onset": "along a", "lowest_plasmon_eV": 11.28, "interband_onset_eV": null, "reflectance_percent": {"450 nm": 62, "550 nm": 68, "633 nm": 70, "650 nm": 71}, "permittivity_at_633_nm": {"ε1": -14, "ε2": 15}, "interband_ε2": {"0.5 eV": 96, "0.75 eV": 71, "1 eV": 47, "1.25 eV": 32, "1.5 eV": 25, "2 eV": 14, "3 eV": 6.1, "5 eV": 5.6}, "plasmonic_quality_−ε1/ε2_at_633_nm": 0.9, "colour_CIELAB": {"L*": 86, "a*": 0, "b*": 5, "C*": 5}, "sunlight_absorbed_by_an_opaque_piece_percent": 30, "daylight_through_a_10_nm_film_percent": 30, "width_of_hyperbolic_range_eV": 0.0, "absorption_of_a_small_sphere_in_water_um2_per_um3": {"400 to 700 nm": 25, "700 to 1350 nm": 3.8}, "mean_interband_ε2_from_800_to_2500_nm": 51}, "structure": {"cell": {"a": 4.322, "b": 10.451, "c": 13.494}, "sites": [["Ca", "2a", 0, 0, 0], ["Ca", "4i", 0, 0, 0.2891], ["Au", "2d", 0.5, 0, 0.5], ["Au", "8l", 0, 0.2973, 0.1464], ["Au", "8l", 0, 0.3721, 0.3485], ["Sn", "4h", 0, 0.1886, 0.5]], "relaxed_in": "r²SCAN", "starting_structure": "a calculated one from the Alexandria database"}, "ground_state": {"method": "r²SCAN", "program": "dft", "energy_above_hull_meV_per_atom": 40, "magnetic_order": "none"}, "notes_on_the_results": {"notes": ["The free electrons' plasma energy is 4.30 eV (5.1 along a, 3.7 along b and 4.0 along c). The plasmon is given for light polarised along a, where the crystal conducts best. That polarisation's ε₁ first rises through zero at 4.51 eV, but with an ε₂ of 4.9 that is too damped to count as a plasmon. With such a loss a zero counts only if its width is under a fifth of its energy, and this one's width is more than that energy. The lowest zero that is sharp, or has little loss, is the plasmon at 11.28 eV.", "For light polarised along a, the ε₂ of the transitions between bands is already over 1 at 0.3 eV, the lowest energy that is looked at, so no onset is given. A clear window, in which it stays under 1 just above the plasmon, is looked for only where the plasmon lies under 5 eV.", "At 633 nm, depending on the polarisation, it reflects 66% along a, 75% along b and 71% along c, a contrast of 9 points.", "The absorption of a small sphere of it in water has no strong, clear peak between 0.5 and 5 eV, but rises to 80 μm² per μm³ by 5 eV. The sphere's plasmon needs ε₁ near −3.5 and a small ε₂.", "From 4.17 eV to 4.91 eV, ε₁ is negative for one polarisation and positive for another. But to count as hyperbolic it has to be larger in size than ε₂ in both, and no such range is 0.05 eV wide. Within that stretch it comes nearest at 4.40 eV, where ε is −0.28 + 4.9i along a, 0.57 + 5.9i along b and −1.2 + 6.6i along c."]}, "run_times": {"this_property": ["r²SCAN single point with independent-particle optics (14 atoms, 288 k-points, 144-point k-mesh for the optics, 219 bands, k·p interpolation between the k-points): 73 s on 16 vCPUs (AMD EPYC)."]}}